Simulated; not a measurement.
{"formula": "Ni3VTe4", "space_group": "P-43m", "property": "magnetic ground state among collinear orders", "method": {"name": "r²SCAN", "program": "dft", "known_error": "On metals of V to Ni other than oxides and halides in our tests, it told rightly whether a magnet has a net moment or is an antiferromagnet in 82 of 96, made strong magnets' net moments 14% too large on average, and gave moments to 13 of 22 that have no magnetic order. Its competing phases and elements may have used any of our builds. Put on one zero, their energies agreed within 0.13 meV per atom in nine of ten, but about one magnetic run in fifty ended in another state."}, "notes": ["The moments are spins alone, and a site's is that within a sphere whose radius is about 0.4 of its atom's shortest bond.", "The values with spin–orbit coupling rest on a further run, with no atom moved and the spins started along c. All the others leave it out.", "Moments that are too large can reverse the polarisation's sign, as they do in iron.", "In our tests r²SCAN made most magnetic metals' net moments too large, a few by over half. A weak moment can be several times too large, and even a large one may not be real."], "caution": "Some of these results are doubtful; see the notes after them.", "structure": {"cell": {"a": 5.711}, "sites": [["Ni", "3c", 0, 0.5, 0.5], ["V", "1b", 0.5, 0.5, 0.5], ["Te", "4e", 0.2415, 0.2415, 0.2415]], "relaxed_in": "r²SCAN", "starting_structure": "a calculated one, made by putting other elements into a structure from the Materials Project or the Crystallography Open Database and relaxing it with the learned potential PET-OMat"}, "values": {"magnetic_order": "ferromagnetic", "kind_of_order_is_decided_in_this_method": true, "net_moment_μB_per_formula_unit": 2.44, "magnetisation_T": 0.15, "site_moments_μB": {"Ni": 0.38, "V": 1.01}, "spin_polarisation_at_fermi_level_percent": -18, "with_spin_orbit": {"sizes_of_spin_moments_μB": {"Ni": 0.33, "V": 1.04}, "net_spin_moment_μB_per_formula_unit": 2.25}, "without_it_on_the_same_k_points": {"sizes_of_spin_moments_μB": {"Ni": 0.34, "V": 1.03}, "net_spin_moment_μB_per_formula_unit": 2.28}, "list_of_orders": [{"order": "parallel spins", "energy_meV_per_magnetic_atom": 0}, {"order": "spins opposed in 1/3 of the Ni–Ni pairs at 5.71 Å and 1/3 of the V–V pairs at 5.71 Å (0.4 μB on only 2/3 of the Ni)", "energy_meV_per_magnetic_atom": 11.9}, {"order": "spins opposed in 2/3 of the Ni–Ni pairs at 5.71 Å and 2/3 of the V–V pairs at 5.71 Å (0.4 μB on only 1/3 of the Ni and 0.6 μB on V)", "energy_meV_per_magnetic_atom": 24}]}, "ground_state": {"method": "r²SCAN", "program": "dft", "energy_above_hull_meV_per_atom": 57}, "notes_on_the_results": {"notes": ["By their coarse meshes of k-points, the list's energies can be several meV off.", "The polarisation is averaged over about 0.1 eV, and is negative since it favours the minority spin.", "This is the lowest state found from nine collinear starts. The list's distances and energies, per Ni or V atom, are from rougher runs with fewer k-points, on the structure relaxed from parallel spins. With the full k-points, and relaxed only where that promised a gain, the best other state lies 11.7 meV per Ni or V atom higher. The list leaves out further states, from +25 up."]}}